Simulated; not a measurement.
{"formula": "LuRh3B", "space_group": "Pm-3m", "property": "a calculation that gave no result", "of": {"calculation": "magnetocrystalline anisotropy", "settings": {"functional": "r2SCAN", "self-consistent": false}}, "method": {"name": "magnetocrystalline anisotropy, for the crystal as relaxed in r²SCAN", "program": "dft"}, "caution": "The crystal's structure or ground state is in some doubt; see the notes after the results.", "structure": {"cell": {"a": 4.142}, "sites": [["Lu", "1a", 0, 0, 0], ["Rh", "3c", 0, 0.5, 0.5], ["B", "1b", 0.5, 0.5, 0.5]], "relaxed_in": "r²SCAN", "starting_structure": "a measured one from the Crystallography Open Database"}, "ground_state": {"method": "r²SCAN", "program": "dft", "energy_above_hull_meV_per_atom": 0, "magnetic_order": "ferromagnetic", "kind_of_order_is_decided_in_this_method": false}, "notes_on_the_results": {"notes": ["No orbital moments are given, since its moments vanish in this functional. By its cubic symmetry the crystal has no anisotropy of second order.", "The remaining notes are on the crystal's structure and ground state.", "The magnetic order is undecided, since the lowest states are too close to rank with confidence. DFT often gives a metal weak moments that the real one lacks, so this one's may not be real."]}, "run_times": {"this_calculation": ["r²SCAN single point with force-theorem magnetic anisotropy, stopped by an error, 3 runs (5 atoms, 9×9×9 k-mesh, spin-polarised): 18 to 24 s each on 16 vCPUs (AMD EPYC), summing to 62 s."]}}